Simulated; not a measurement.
{"formula": "ZrMnAl5", "space_group": "P4/mmm", "property": "magnetic ground state among collinear orders", "method": {"name": "r²SCAN", "program": "dft", "known_error": "On metals of V to Ni other than oxides and halides in our tests, it told rightly whether a magnet has a net moment or is an antiferromagnet in 82 of 96, made strong magnets' net moments 14% too large on average, and gave moments to 13 of 22 that have no magnetic order. Its competing phases and elements may have used any of our builds. Put on one zero, their energies agreed within 0.13 meV per atom in nine of ten, but about one magnetic run in fifty ended in another state."}, "notes": ["The moments are spins alone, and a site's is that within a sphere whose radius is about 0.4 of its atom's shortest bond.", "Plain r²SCAN's moments in the antiferromagnetic metals that we tested were about right where the measured ones are large, but 1 to 2 μB too high where those are about 2 μB or less. Plain r²SCAN also gives moments, small or large, to many metals that have no magnetic order."], "caution": "Some of these results are doubtful; see the notes after them.", "structure": {"cell": {"a": 4.174, "c": 6.737}, "sites": [["Zr", "1a", 0, 0, 0], ["Mn", "1b", 0, 0, 0.5], ["Al", "1c", 0.5, 0.5, 0], ["Al", "4i", 0, 0.5, 0.3038]], "relaxed_in": "r²SCAN", "starting_structure": "a calculated one from the Open Quantum Materials Database"}, "values": {"magnetic_order": "antiferromagnetic", "kind_of_order_is_decided_in_this_method": true, "net_moment_μB_per_formula_unit": 0.0, "site_moments_μB": {"Mn": [2.26, -2.26]}, "list_of_orders": [{"order": "the ground state's order (spins opposed in all of the Mn–Mn pairs at 4.12 Å and all at 6.87 Å)", "energy_meV_per_magnetic_atom": -21}, {"order": "parallel spins", "energy_meV_per_magnetic_atom": 0}, {"order": "spins opposed in none of the Mn–Mn pairs at 4.12 Å and all at 6.87 Å", "energy_meV_per_magnetic_atom": 7.3}, {"order": "spins opposed in all of the Mn–Mn pairs at 4.12 Å and none at 6.87 Å", "energy_meV_per_magnetic_atom": 24}]}, "ground_state": {"method": "r²SCAN", "program": "dft", "energy_above_hull_meV_per_atom": 66}, "notes_on_the_results": {"notes": ["By their coarse meshes of k-points, the list's energies can be several meV off.", "Spins are opposed in all of the Mn–Mn pairs at 4.17 Å and in none at 5.90 Å. The spins form alternating (111) layers, 2.7 Å apart.", "This is the lowest state found from 11 collinear starts. The list's distances and energies, per Mn, are from rougher runs with fewer k-points, on the structure relaxed from parallel spins. With the two compared states relaxed and with the full k-points, this state lies 65 meV per Mn below parallel spins. The list leaves out further states, from +45 up.", "This order ends lower than in the list, after a relaxation that strains the crystal by up to 1.9%."]}}